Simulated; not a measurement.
{"formula": "TaO2", "space_group": "I4_1/a", "property": "electric field gradients and quadrupole couplings", "method": {"name": "r²SCAN", "program": "dft", "known_error": "In our tests on 74 crystals, 83 quadrupole couplings of various elements lay typically 10% from the measured ones, and within 25% four times in five, though small ones can be far off."}, "notes": ["The gradients are for atoms at rest. Vzz is the tensor's principal value of largest size. A coupling is the size of eQVzz/h, for the isotope's tabulated quadrupole moment Q (Stone, IAEA, INDC(NDS)-0833, 2021). A site's number counts its element's sites in the structure's order.", "Spin–orbit coupling is left out, which can move the gradients at and beside Ta. In our tests it moved some heavy elements' by next to nothing, and Bi's in Bi₂Se₃ by over half."], "caution": "Some of these results are doubtful; see the notes after them.", "values": {"sites": {"Ta": {"Vzz_1e21_V_per_m2": -8.71, "asymmetry": 0.93, "isotope": "181Ta", "quadrupole_coupling_size_MHz": 667, "highest_NQR_line_MHz": 130}, "O1": {"Vzz_1e21_V_per_m2": -2.91, "asymmetry": 0.41, "Vzz_axis": "at 86° to its shortest bond (to Ta)", "isotope": "17O", "quadrupole_coupling_size_MHz": 1.8, "highest_NQR_line_MHz": 0.524}, "O2": {"Vzz_1e21_V_per_m2": -2.01, "asymmetry": 0.54, "Vzz_axis": "at right angles to c", "isotope": "17O", "quadrupole_coupling_size_MHz": 1.25, "highest_NQR_line_MHz": 0.355}}}, "structure": {"origin_choice": 2, "cell": {"a": 9.696, "c": 5.95}, "sites": [["Ta", "16f", 0.0107, 0.0064, 0.2749], ["O", "16f", 0.102, 0.4019, 0.0077], ["O", "16f", 0.1099, 0.3844, 0.4852]], "relaxed_in": "r²SCAN", "starting_structure": "a guess, made by putting other elements into another crystal's structure, and relaxing or resizing it with learned potentials"}, "ground_state": {"method": "r²SCAN", "program": "dft", "energy_above_hull_meV_per_atom": 40, "magnetic_order": "none"}, "notes_on_the_results": {"notes": ["By Löwdin's projections, O1's p orbital along the axis of Vzz holds 1.71 electrons, and the two across it 1.64 each on average; O2's p orbital along the axis of Vzz holds 1.69 electrons, and the two across it 1.63 each on average. These counts move charge from anions to cations, so they compare only between sites with like neighbours, and to about 0.03 electron. In our tests an imbalance of under 0.2 electron followed the gradient poorly.", "Where the asymmetry is near 1, Vzz's sign and axis say little.", "The remaining notes are on the crystal's structure and ground state.", "In r²SCAN, a gap as narrow as this crystal's is often half the real one, or less."]}, "run_times": {"this_property": ["r²SCAN single point with electric field gradients (24 atoms, 160 k-points): 5 s on 16 vCPUs (AMD EPYC).", "r²SCAN single point (24 atoms, 160 k-points): 8 s on 16 vCPUs (AMD EPYC).", "Together these used 3.5 vCPU-minutes."]}}